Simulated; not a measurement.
{"material": "amorphous Zn₅₄Mg₁₇In₁₅W₁₄ oxide", "family": "amorphous oxide semiconductors", "design": {"base": "Zn", "second": "In", "second_percent": 15, "third": "Mg", "third_percent": 17, "fourth": "W", "fourth_percent": 14}, "nominal_atomic_percent": {"In": 6.37, "Mg": 7.22, "O": 57.54, "W": 5.94, "Zn": 22.93}, "method": "The learned potential PET-MAD-S 1.6 cooled 6 melts of about 99 atoms (starting temperature 2400 to 2700 K) at 53 to 60 K/ps, with its pressure corrected to DFT's, to 45% of their starting temperature, and then to 300 K in a few ps. r²SCAN+rVV10 then relaxed each glass's atoms and volume at 0 K. Springs kept the hot anions from pairing. So fast a quench leaves more disorder than a real glass has, and the composition may really crystallise or unmix. VASP then calculated the cells in r²SCAN+rVV10 at one k-point, without spin. A cell counts as relaxed if no force is over 0.15 eV/Å. A learned potential proposes how the ions follow a strain or a field, and directions in which it slides are pinned. That can leave one cell's modulus a fifth too high. The moduli are Voigt's averages, an upper bound. Neighbours are counted within 1.32 times the cation's usual distance to its three nearest anions, and their means are over the cations. The mean bond length averages each kind of bond's median. The formation energy is from the elements' crystals and molecules, whose runs had their own cutoff and k-meshes, with no correction. The electrons' responses are plain r²SCAN's. The spectrum is of independent electrons on a finer mesh, with the empty bands raised by HSE06's shift. Tauc's line is fitted where α is 30,000 to 200,000 per cm, and no gap is given where it ends well below the cells' lowest transitions. The index is at 633 nm, from ε∞ in a finite field, with that spectrum's dispersion.", "check_against_measurements": {"summary": "Against measurements on dense films and bulk glasses of oxides and oxynitrides, this method's mean error, and its root-mean-square error in a change, were: density 1% low and 5% (45 cases); Young's modulus 18% low and 21% (29 cases); index 1% high and 3% (34 cases); dielectric constant κ 3% low and 37% (76 cases); Tauc gap 13% low and 23% (31 cases, and 1 with no value). Over amorphous materials of all sorts, they were 1% high and 2% for 50 bond lengths, and 1% high and 13% for 53 coordination numbers. No formation energy or thermal conductivity was compared.", "properties": {"density": {"bar": "met", "least_change_taken_as_resolved": "12%"}, "Young's modulus": {"bar": "missed, with an error in a change of 21% (23% among films), against a bar of 11% and 64% for predicting no change", "least_change_taken_as_resolved": "26%"}, "refractive index": {"bar": "missed, with an error in a change of 4.1% among films, against a bar of 3.5% and 19% for predicting no change", "least_change_taken_as_resolved": "7%"}, "dielectric constant κ": {"bar": "missed, with an error in a change of 37% (45% among films), against a bar of 15% and 90% for predicting no change", "least_change_taken_as_resolved": "57%"}, "mean bond length": {"bar": "missed, with an error in a change of 2.7% among films, against a bar of 2% and 22% for predicting no change", "least_change_taken_as_resolved": "4%"}, "mean coordination number": {"bar": "missed, with an error in a change of 13% (15% among films), against a bar of 10% and 69% for predicting no change", "least_change_taken_as_resolved": "17%"}}}, "density_g_per_cm3": {"mean": 6.019, "standard_error": 0.039, "cells": 6}, "youngs_modulus_gpa": {"mean": 95.479, "standard_error": 4.343, "cells": 6}, "refractive_index": {"mean": 2.029, "standard_error": 0.006, "cells": 4}, "static_dielectric_constant": {"mean": 15.743, "standard_error": 0.221, "cells": 4}, "mean_coordination": {"mean": 4.794, "standard_error": 0.035, "cells": 6}, "mean_bond_length_angstrom": {"mean": 2.01, "standard_error": 0.003, "cells": 6}, "formation_energy_ev_per_atom": {"mean": -1.969, "standard_error": 0.009, "cells": 6}, "reuss_lower_bound_on_youngs_modulus_gpa": 77.36, "neighbours": {"In": {"O": {"number": 5.526, "median_distance_angstrom": 2.154}}, "Mg": {"O": {"number": 5.023, "median_distance_angstrom": 2.032}}, "O": {"In": {"number": 0.616, "median_distance_angstrom": 2.154}, "Mg": {"number": 0.633, "median_distance_angstrom": 2.032}, "W": {"number": 0.554, "median_distance_angstrom": 1.878}, "Zn": {"number": 1.739, "median_distance_angstrom": 1.994}}, "W": {"O": {"number": 5.4, "median_distance_angstrom": 1.878}}, "Zn": {"O": {"number": 4.36, "median_distance_angstrom": 1.994}}}, "notes_on_the_results": {"remarks": ["HSE06's highest filled and lowest empty levels at Γ, which may be a defect's, lie 3.51, 3.26, 3.29, 3.35 eV apart in the cells. It puts the six levels on each side of the gap 1.16 eV further apart, on average, than r²SCAN does.", "No Tauc gap is given, since the fitted line ends below the cells' lowest transitions.", "The cells' own indices are 2.044, 2.028, 2.027, 2.016, and those cells' mean density is 5.987 g/cm³."]}, "run_times": ["melt and quench on the learned potential PET-MAD-S 1.6 (with VASP's single points, to correct its pressure), 6 runs (97 to 101 atoms): 3,045 to 11,017 s each on 16 vCPUs (AMD EPYC).", "r²SCAN+rVV10 relaxation in VASP, 6 runs (97 to 101 atoms): 2,027 to 11,289 s each on 16 vCPUs (AMD EPYC, Intel Xeon).", "r²SCAN response to a field in VASP, 4 runs (97 to 99 atoms): 1,750 to 3,673 s each on 16 vCPUs (AMD EPYC, Intel Xeon).", "r²SCAN+rVV10 force constants in VASP, 4 runs (97 to 99 atoms): 1,869 to 2,850 s each on 16 vCPUs (AMD EPYC, Intel Xeon).", "r²SCAN+rVV10 elastic constants in VASP, 6 runs (97 to 101 atoms): 2,986 to 7,042 s each on 16 vCPUs (AMD EPYC, Intel Xeon).", "HSE06 levels in VASP, 4 runs (97 to 99 atoms): 167 to 422 s each on 16 vCPUs (AMD EPYC, Intel Xeon).", "r²SCAN optical spectrum in VASP, 4 runs (97 to 99 atoms): 1,290 to 2,205 s each on 16 vCPUs (AMD EPYC)."]}